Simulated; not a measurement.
{"formula": "La4Pd12In", "space_group": "Im-3m", "property": "relaxed structure and formation energy", "method": {"name": "r²SCAN", "program": "dft", "known_error": "On alloys and other crystals with few anions or none in our tests, it missed measured formation enthalpies by 0.05 eV per atom and volumes by 1.5% on average. Its competing phases and elements may have used any of our builds. Put on one zero, their energies agreed within 0.13 meV per atom in nine of ten, but about one magnetic run in fifty ended in another state."}, "notes": ["A learned potential took the relaxation's first steps, and DFT finished it. No distortion of lower symmetry was looked for, except any that an order of spins or orbitals brings, so the crystal may be unstable against one.", "The hull is built from a list of measured and predicted phases of these elements, in the same method. Most of those were relaxed by a learned potential and then loosely by DFT, which in a few left the potential's cell as it was.", "In our tests the cohesive energies of 22 transition metals missed by 0.4 eV per atom on average, and a compound carries its elements' errors in proportion.", "The states at the Fermi level are averaged over about 0.1 eV.", "A label such as Pd1 counts that element's sites, in the structure's order.", "The formation energy is relative to double hcp La, fcc Pd (ferromagnetic in r²SCAN, unlike the real metal; the moments lower that metal by about 10 meV per Pd atom) and tetragonal In.", "Our list of phases has no other structure of this formula, so none was compared."], "values": {"formation_energy_eV_per_atom": -0.835, "energy_above_hull_meV_per_atom": 0, "cohesive_energy_eV_per_atom": 4.79, "band_gap_eV": 0.0, "states_at_fermi_level_per_eV_per_atom": 0.32, "unenhanced_sommerfeld_coefficient_mJ_per_K2_per_mol_of_atoms": 0.75, "density_g_per_cm3": 9.84, "volume_Å3_per_atom": 19.33, "magnetic_order": "none", "dimensions_of_bonding": 3, "is_polar": false, "nearest_neighbours_Å": {"Pd–In": 2.64, "Pd–Pd": 2.76, "La–Pd": 3.07}, "neighbours": {"La": "12 Pd (6 at 3.07 and 6 at 3.11 Å) [distorted cuboctahedron]", "Pd1": "8 Pd (4 at 2.76 and 4 at 3.07 Å) and 4 La at 3.07 Å [cuboctahedron]", "Pd2": "1 In at 2.64 Å, 4 Pd at 2.76 Å and 4 La at 3.11 Å", "In": "6 Pd at 2.64 Å [octahedron]"}, "shortest_distances_of_other_pairs_Å": {"La–In": 3.76}, "lowest_mixture_of_other_formulas": [{"formula": "LaPd3", "space_group": "Pm-3m", "share_of_atoms": 0.824, "formation_energy_eV_per_atom": -0.82, "structure_is_from": "the Materials Project"}, {"formula": "LaPd3In2", "space_group": "Pnma", "share_of_atoms": 0.176, "formation_energy_eV_per_atom": -0.795, "structure_is_by_analogy": true}], "energy_above_that_mixture_meV_per_atom": -19}, "structure": {"cell": {"a": 8.694}, "sites": [["La", "8c", 0.25, 0.25, 0.25], ["Pd", "12d", 0.25, 0, 0.5], ["Pd", "12e", 0.3042, 0, 0], ["In", "2a", 0, 0, 0]], "relaxed_in": "r²SCAN", "before_relaxation": {"source": "a calculated one from the Alexandria database", "space_group": "Im-3m", "cell": {"a": 8.752}, "sites": [["La", "8c", 0.25, 0.25, 0.25], ["Pd", "12d", 0.25, 0, 0.5], ["Pd", "12e", 0.3032, 0, 0], ["In", "2a", 0, 0, 0]]}}, "notes_on_the_results": {"notes": ["The relaxed crystal is itself among the listed phases, one from Alexandria.", "No lower state came from starting with parallel spins."]}, "run_times": {"relaxation_and_ground_state": ["The learned potential PET-MAD, first guess at the structure, which DFT may not use (17 atoms): 17 s on 4 vCPUs (AMD EPYC).", "r²SCAN single point, 5 runs (17 atoms): from 8 s (5×5×5 k-mesh, light settings) to 21 s (7×7×7 k-mesh) on 4 vCPUs (AMD EPYC), summing to 73 s.", "r²SCAN relaxation (17 atoms, 5×5×5 k-mesh, 5 steps): 6 s on 16 vCPUs (AMD EPYC).", "r²SCAN single point with band energies (17 atoms, 6×6×6 k-mesh, bands at 47 k-points): 12 s on 16 vCPUs (Intel Xeon).", "Together these used 11 vCPU-minutes."]}}